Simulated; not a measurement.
{"fragment": "Rh(CH3NC(CH2)NCH3)(CO)2", "formula": "RhC6H8N2O2", "face": "MnP-type RhSi(011)", "about": "Part of a network of reactions for the thermal atomic layer deposition of RhSi on itself. The slab was cut from the crystal at rev-vdW-DF2's lattice (a = 5.570, b = 3.107, c = 6.393 Å), and is 7.0 Å thick, with its lowest 50% of atoms held and Si outermost. In rev-vdW-DF2 it had the lowest surface energy of 38 endings of 9 low-index faces that aren't polar, each in its smallest cell, at chemical potentials midway between those of the film's equilibria with its two neighbouring solids. In rev-vdW-DF2's tests of this slab with Cl, CO and an adatom, a finer k-mesh than the energies' moved an energy of adsorption by up to 0.02 eV (1.2%), and more held layers by 0.05 eV (3.8%), where the percentages are of those energies' mean size. The film is taken to be this form of the crystal, though it may grow in another, or be amorphous.", "method": "Plane-wave PAW DFT. rev-vdW-DF2 made the structures and vibrations, from starts that learned potentials proposed, and r²SCAN+rVV10, optB88-vdW and RPBE are single points on those structures. optB88-vdW is close kin to rev-vdW-DF2, so their agreement shows little, and RPBE has no dispersion, so it binds large fragments too weakly. A star marks what is adsorbed. Each fragment is alone in its cell on a clean face, where a film that grows is crowded and rough. Energies are electronic, with no zero-point energy unless they say so. The slab is Rh48Si48, with its lowest 48 atoms held, in a cell of 1.58 nm² by 25 Å, with a dipole correction. Its k-mesh is 2×2 shifted for structures and 2×2 shifted for energies, which are extrapolated from a Gaussian smearing of 0.2 eV. Each energy had a search for lower electronic states. rev-vdW-DF2's also tested for a magnet, and the other methods have spin only where it found one. Free molecules and solids were relaxed in rev-vdW-DF2 too, in cells and meshes of their own, and each method has one cutoff for them and the slab. Atoms count as bonded within 1.22 times the sum of their covalent radii plus 0.1 Å, and hollows of different stacking aren't told apart. Wavenumbers are with the slab held still, so by the reduced mass the stretch of a bond to one of its atoms is too low, by up to about half where that atom is much the lighter.", "search": "The learned potential PET-MAD relaxed 112 starts, which were made by docking it at random sites. It then tried 96 changes to the lowest. Another learned potential relaxed 144 more starts. DFT relaxed 4 of the proposed structures.", "known_errors": ["Against 9 binding energies of H, O and small molecules on Ru, Rh and Ir, derived from measurements, the mean absolute error was 0.33 eV (29% of the mean size) in rev-vdW-DF2, 0.49 (43%) in r²SCAN+rVV10, 0.33 (29%) in optB88-vdW and 0.29 (25%) in RPBE. In rev-vdW-DF2, all of them were too strong. RPBE's error is mostly that of NH₃ and two alkanes, which it binds too weakly or not at all. In rev-vdW-DF2, 7 differences between them of over 0.2 eV (0.61 on average) were 25% off, and 100% had the right sign. So rev-vdW-DF2 missed our pass mark (0.2 eV and 25%, with differences under 50% off and 85% right in sign). Trends between faces are barely tested. No measured case had a halogen, a precursor or a large ligand, or was on Mo or a compound.", "In all 26 whole reactions that were checked against tabulated enthalpies (of metal halides, carbonyls and RuO₄), all four methods put the way from the gaseous precursor to the film too far uphill, by a mean 1.6 to 1.9 eV a molecule (47% to 57% of the mean size). Their spread doesn't show this error, and how it's shared among the steps is unknown.", "A random 75 early fragments were searched again, about three times as hard and from another seed. In rev-vdW-DF2 that found a state over 0.1 eV lower (3% of a mean formation energy) in 6 of them, by at most 0.8 eV. The larger ones among them had had about 50 to 65 starts on PET-MAD, where later ones have 112."], "first_starts_that_became_something_else_on_PET-MAD": {"Rh(CO)2* + CH3NC(CH2)NCH3*": 3, "Rh(CH3NC(CH2)NCH3)(CO)* + CO*": 1}, "formation_energy_eV": {"reaction": "Rh(solid) + 6 CH4(g) + 2 NH3(g) + 2 H2O(g) → Rh(CH3NC(CH2)NCH3)(CO)2* + 13 H2(g)", "rev-vdW-DF2": 5.98, "r²SCAN+rVV10": 6.85, "optB88-vdW": 5.68, "RPBE": 8.78, "range": "3.10 eV, 45% of their mean size (1.17 eV without RPBE)", "signs": "agree"}, "in_rev-vdW-DF2": {"bonded": "Rh to 3 Rh and 2 Si; C to 1 Si; N to 1 Si; C to 1 Rh", "bonds_to_the_slab_Å": {"Rh1–Si(s)": [2.4, 2.73], "Rh1–Rh(s)": [2.79, 2.99, 3.01], "C2–Si(s)": [1.96], "N11–Si(s)": [1.83], "C16–Rh(s)": [2.05]}, "own_bonds_Å": {"C2–C5": 1.49, "Rh1–N6": 2.19, "C5–N6": 1.32, "N6–C7": 1.47, "C5–N11": 1.4, "N11–C12": 1.47, "Rh1–C16": 2.02, "C16–O17": 1.18, "Rh1–C18": 1.87, "C18–O19": 1.16}, "bader_charge_e": -1.45, "bader_charges_e": {"Rh1": 0.22, "C2": -0.57, "C5": 0.95, "N6": -1.07, "C7": 0.31, "N11": -1.36, "C12": 0.32, "C16": 0.81, "O17": -1.12, "C18": 0.97, "O19": -1.1}, "work_function_eV": {"clean": 4.84, "with_it": 4.66}, "d_band_centre_of_the_bonded_atoms_when_clean_eV": -2.07, "largest_move_of_a_slab_atom_Å": 0.28, "poses_and_their_eV_above_it_on_the_structures_mesh": [["Rh to 3 Rh and 2 Si; C to 1 Si; N to 1 Si; C to 1 Rh", 0.0], ["Rh to 4 Rh and 2 Si; C to 1 Si; N to 1 Si; C to 1 Rh", 0.16], ["Rh to 3 Rh and 2 Si; C to 1 Si; N to 1 Si; C to 1 Rh; O to 1 Si", 0.27]], "structure_Å": "Rh1 0.00 0.00 1.26; C2 2.57 -2.29 2.16; H3 2.71 -1.36 2.73; H4 3.27 -3.05 2.52; C5 1.16 -2.78 2.21; N6 0.14 -1.95 2.25; C7 -1.19 -2.48 2.55; H8 -1.75 -2.72 1.64; H9 -1.75 -1.71 3.10; H10 -1.12 -3.40 3.16; N11 0.89 -4.14 2.01; C12 1.65 -5.15 2.76; H13 2.73 -5.15 2.53; H14 1.26 -6.14 2.49; H15 1.51 -5.01 3.84; C16 1.83 0.83 1.49; O17 2.40 1.41 2.35; C18 -0.78 0.86 2.72; O19 -1.18 1.43 3.64; Si(s) 0.00 -0.11 -1.47; Rh(s) 0.17 2.22 -0.74; Rh(s) -1.97 -1.28 -0.62; Rh(s) 2.19 0.25 -0.44; Si(s) -1.81 1.04 0.08; Si(s) 2.90 -1.99 0.25; Si(s) 0.50 -4.48 0.26"}, "run_times": ["a search for a fragment's poses with the learned potential PET-MAD (115 atoms): 1,063 s on 16 vCPUs (AMD EPYC).", "relaxations with a learned potential, and not DFT (115 atoms): 42 s on one shared H100.", "rev-vdW-DF2 relaxation of a slab, 5 runs (96 to 115 atoms): 34 to 1,006 s each on 16 vCPUs (AMD EPYC, Intel Xeon).", "rev-vdW-DF2 single point on a slab, with a search for lower electronic states, 3 runs (96 to 115 atoms): 30 to 1,012 s each on 16 vCPUs (AMD EPYC, Intel Xeon).", "r²SCAN+rVV10 single point on a slab, with a search for lower electronic states, 2 runs (96 to 115 atoms): 138 to 477 s each on 16 vCPUs (AMD EPYC, Intel Xeon).", "optB88-vdW single point on a slab, with a search for lower electronic states, 2 runs (96 to 115 atoms): 26 to 42 s each on 16 vCPUs (AMD EPYC).", "RPBE single point on a slab, with a search for lower electronic states, 2 runs (96 to 115 atoms): 19 to 39 s each on 16 vCPUs (AMD EPYC).", "rev-vdW-DF2 force constants of an adsorbate by finite differences in the DFT code, 4 runs (115 atoms): 641 to 2,363 s each on 16 vCPUs (AMD EPYC, Intel Xeon)."]}